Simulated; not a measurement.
{"material": "amorphous Ta₅₀Al₂₆Si₂₄ oxide", "family": "amorphous high-κ oxides", "design": {"base": "Ta", "second": "Si", "second_percent": 24, "third": "Al", "third_percent": 26, "fourth": null, "fourth_percent": 0, "nitrogen": 0}, "nominal_atomic_percent": {"Al": 8.33, "O": 67.95, "Si": 7.69, "Ta": 16.03}, "method": "One cell of this glass, which learned potentials quenched from the melt and DFT then relaxed. One cell's values scatter about the glass's. Springs kept the hot anions from pairing. So fast a quench leaves more disorder than a real glass has, and the composition may really crystallise or unmix. VASP then calculated the cells in r²SCAN+rVV10 at one k-point, without spin. A cell counts as relaxed if no force is over 0.15 eV/Å. A learned potential proposes how the ions follow a strain or a field, and directions in which it slides are pinned. That can leave one cell's modulus a fifth too high. The moduli are Voigt's averages, an upper bound. Neighbours are counted within 1.32 times the cation's usual distance to its three nearest anions, and their means are over the cations. The mean bond length averages each kind of bond's median. The formation energy is from the elements' crystals and molecules, whose runs had their own cutoff and k-meshes, with no correction. The electrons' responses are plain r²SCAN's. The spectrum is of independent electrons on a finer mesh, with the empty bands raised by HSE06's shift. Tauc's line is fitted where α is 30,000 to 200,000 per cm, and no gap is given where it ends well below the cells' lowest transitions. The index is at 633 nm, from ε∞ in a finite field, with that spectrum's dispersion.", "check_against_measurements": {"summary": "Against measurements on dense films and bulk glasses of oxides and oxynitrides, this method's mean error, and its root-mean-square error in a change, were: density 1% low and 5% (45 cases); Young's modulus 18% low and 21% (29 cases); index 1% high and 3% (34 cases); dielectric constant κ 3% low and 37% (76 cases); Tauc gap 13% low and 23% (31 cases, and 1 with no value). Over amorphous materials of all sorts, they were 1% high and 2% for 50 bond lengths, and 1% high and 13% for 53 coordination numbers. No formation energy or thermal conductivity was compared.", "properties": {"density": {"bar": "met", "least_change_taken_as_resolved": "12%"}, "Young's modulus": {"bar": "missed, with an error in a change of 21% (23% among films), against a bar of 11% and 64% for predicting no change", "least_change_taken_as_resolved": "26%"}, "refractive index": {"bar": "missed, with an error in a change of 4.1% among films, against a bar of 3.5% and 19% for predicting no change", "least_change_taken_as_resolved": "7%"}, "dielectric constant κ": {"bar": "missed, with an error in a change of 37% (45% among films), against a bar of 15% and 90% for predicting no change", "least_change_taken_as_resolved": "57%"}, "Tauc gap": {"bar": "missed, with an error in a change of 23%, against a bar of 9% and 39% for predicting no change", "least_change_taken_as_resolved": "26%"}, "mean bond length": {"bar": "missed, with an error in a change of 2.7% among films, against a bar of 2% and 22% for predicting no change", "least_change_taken_as_resolved": "4%"}, "mean coordination number": {"bar": "missed, with an error in a change of 13% (15% among films), against a bar of 10% and 69% for predicting no change", "least_change_taken_as_resolved": "17%"}}}, "atoms_in_the_cell": {"Al": 8, "O": 68, "Si": 8, "Ta": 16}, "density_g_per_cm3": 5.25, "youngs_modulus_gpa": 80.728, "mean_coordination": 4.75, "mean_bond_length_angstrom": 1.832, "formation_energy_ev_per_atom": -3.038, "static_dielectric_constant": 10.863, "refractive_index": 1.833, "tauc_gap_ev": 4.935, "bulk_modulus_gpa": 52.257, "shear_modulus_gpa": 32.485, "electronic_dielectric_constant": 3.258, "hse06_gap_between_levels_at_gamma_ev": 4.902, "failures": [], "structure_from_the_learned_potential": {"cubic_cell_side_angstrom": 11.209, "positions_angstrom": {"Al": [[10.826, 3.238, 6.749], [4.378, 6.103, 1.587], [8.315, 1.279, 3.297], [4.382, 2.715, 2.194], [2.046, 1.858, 5.163], [7.533, 7.433, 6.812], [5.873, 2.503, 4.754], [9.206, 5.191, 11.065]], "O": [[7.172, 6.433, 5.399], [6.101, 4.136, 4.179], [3.711, 10.107, 5.03], [10.877, 1.457, 1.374], [1.12, 3.881, 2.422], [8.551, 6.291, 1.04], [3.242, 1.295, 6.325], [4.989, 9.888, 2.01], [7.235, 0.925, 8.422], [1.402, 8.525, 10.812], [1.347, 0.823, 3.823], [5.539, 2.784, 0.896], [6.153, 9.216, 4.035], [5.124, 6.767, 3.048], [7.498, 1.721, 4.833], [6.235, 10.53, 10.526], [10.617, 7.247, 4.814], [7.117, 8.805, 1.448], [3.838, 7.652, 0.835], [8.497, 10.107, 9.099], [2.584, 8.427, 2.972], [3.65, 4.556, 2.461], [8.65, 8.118, 3.408], [10.354, 9.739, 4.517], [1.248, 10.539, 6.023], [0.466, 1.849, 6.05], [10.398, 4.266, 0.795], [8.404, 6.785, 8.128], [4.517, 0.026, 8.063], [2.904, 1.893, 1.714], [8.115, 3.776, 10.888], [1.805, 5.816, 4.118], [2.589, 3.352, 4.554], [5.875, 2.292, 6.55], [1.654, 1.076, 10.801], [2.094, 6.288, 6.746], [4.854, 1.837, 3.592], [5.43, 2.777, 9.322], [3.596, 9.952, 10.57], [10.886, 8.178, 1.903], [1.941, 10.733, 8.515], [4.125, 6.38, 8.913], [5.253, 5.28, 0.364], [0.577, 3.586, 8.141], [1.587, 10.329, 1.343], [6.516, 5.335, 9.383], [8.56, 8.605, 6.047], [9.083, 2.953, 7.085], [1.3, 6.164, 1.198], [11.012, 4.347, 5.42], [1.58, 4.033, 10.965], [4.643, 5.295, 6.251], [10.134, 5.914, 9.852], [5.936, 7.423, 7.632], [8.436, 2.431, 2.019], [2.885, 2.393, 8.742], [10.954, 10.526, 10.075], [4.352, 7.517, 5.257], [8.31, 0.917, 10.839], [5.914, 7.843, 10.255], [10.61, 2.322, 10.09], [9.318, 8.797, 11.103], [9.311, 0.339, 6.438], [9.929, 1.113, 3.9], [3.336, 8.723, 7.331], [7.526, 11.087, 2.685], [10.452, 8.324, 8.747], [10.821, 6.207, 7.303]], "Si": [[9.473, 8.411, 4.766], [6.576, 9.839, 2.611], [0.759, 4.637, 1.036], [5.74, 6.706, 9.126], [7.493, 11.184, 9.77], [2.279, 4.439, 3.438], [9.942, 6.784, 8.518], [9.831, 9.437, 9.714]], "Ta": [[4.485, 1.829, 7.93], [5.618, 5.824, 4.711], [9.383, 2.239, 0.425], [1.204, 2.741, 9.671], [1.391, 0.902, 1.89], [8.926, 7.997, 1.531], [7.949, 1.572, 6.775], [5.034, 9.137, 0.114], [2.924, 10.496, 6.85], [10.836, 0.194, 5.198], [6.139, 3.884, 10.702], [0.52, 6.015, 5.644], [3.796, 6.863, 7.112], [1.474, 8.077, 1.411], [1.65, 10.421, 10.305], [4.245, 8.799, 3.869]]}}, "structure_relaxed_by_dft": {"cubic_cell_side_angstrom": 11.185, "positions_angstrom": {"Al": [[10.812, 3.238, 6.74], [4.362, 6.098, 1.582], [8.319, 1.289, 3.286], [4.392, 2.712, 2.204], [2.052, 1.856, 5.159], [7.502, 7.41, 6.81], [5.875, 2.503, 4.74], [9.194, 5.191, 11.043]], "O": [[7.168, 6.395, 5.403], [6.09, 4.127, 4.133], [3.734, 10.079, 5.048], [10.849, 1.461, 1.382], [1.125, 3.855, 2.415], [8.515, 6.256, 1.054], [3.244, 1.283, 6.319], [4.97, 9.89, 2.024], [7.171, 0.93, 8.39], [1.396, 8.501, 10.781], [1.354, 0.826, 3.824], [5.557, 2.785, 0.913], [6.152, 9.201, 4.038], [5.098, 6.781, 3.041], [7.507, 1.741, 4.819], [6.216, 10.517, 10.498], [10.55, 7.222, 4.783], [7.063, 8.793, 1.421], [3.802, 7.645, 0.843], [8.469, 10.091, 9.053], [2.572, 8.43, 2.99], [3.651, 4.554, 2.46], [8.593, 8.133, 3.385], [10.307, 9.73, 4.502], [1.246, 10.505, 6.012], [0.479, 1.844, 6.06], [10.384, 4.253, 0.784], [8.367, 6.806, 8.152], [4.529, 11.167, 8.026], [2.918, 1.901, 1.729], [8.123, 3.772, 10.845], [1.797, 5.819, 4.092], [2.592, 3.356, 4.561], [5.867, 2.308, 6.528], [1.656, 1.075, 10.822], [2.058, 6.247, 6.732], [4.855, 1.812, 3.594], [5.42, 2.757, 9.324], [3.587, 9.947, 10.567], [10.847, 8.15, 1.888], [1.937, 10.725, 8.505], [4.103, 6.33, 8.908], [5.256, 5.284, 0.369], [0.603, 3.606, 8.121], [1.562, 10.289, 1.358], [6.504, 5.305, 9.345], [8.515, 8.587, 6.036], [9.077, 2.975, 7.095], [1.298, 6.148, 1.204], [10.986, 4.316, 5.381], [1.606, 4.017, 10.943], [4.619, 5.252, 6.225], [10.132, 5.92, 9.841], [5.9, 7.398, 7.619], [8.411, 2.434, 2.002], [2.895, 2.342, 8.724], [10.915, 10.518, 10.059], [4.362, 7.491, 5.273], [8.292, 0.921, 10.797], [5.897, 7.812, 10.242], [10.603, 2.3, 10.05], [9.273, 8.756, 11.046], [9.305, 0.36, 6.429], [9.93, 1.139, 3.887], [3.298, 8.676, 7.323], [7.541, 11.06, 2.684], [10.446, 8.32, 8.703], [10.753, 6.174, 7.269]], "Si": [[9.424, 8.401, 4.746], [6.566, 9.827, 2.61], [0.772, 4.62, 1.029], [5.714, 6.678, 9.111], [7.469, 11.173, 9.728], [2.278, 4.432, 3.434], [9.921, 6.781, 8.502], [9.804, 9.425, 9.674]], "Ta": [[4.508, 1.799, 7.912], [5.604, 5.81, 4.702], [9.371, 2.249, 0.41], [1.221, 2.729, 9.638], [1.396, 0.908, 1.875], [8.895, 7.975, 1.511], [7.942, 1.593, 6.759], [5.037, 9.13, 0.123], [2.934, 10.463, 6.842], [10.831, 0.198, 5.184], [6.143, 3.877, 10.686], [0.492, 5.995, 5.611], [3.762, 6.822, 7.104], [1.481, 8.065, 1.414], [1.642, 10.396, 10.293], [4.25, 8.772, 3.868]]}}, "run_times": ["melt and quench on the learned potential PET-MAD-S 1.6 (with VASP's single points, to correct its pressure), 6 runs (97 to 103 atoms): 2,812 to 7,262 s each on 4 vCPUs (AMD EPYC, Intel Xeon).", "r²SCAN+rVV10 relaxation in VASP, 6 runs (97 to 103 atoms): 276 to 1,035 s each on 16 vCPUs (AMD EPYC, Intel Xeon).", "r²SCAN response to a field in VASP, 4 runs (100 to 103 atoms): 1,124 to 2,067 s each on 16 vCPUs (AMD EPYC, Intel Xeon).", "r²SCAN+rVV10 force constants in VASP, 4 runs (100 to 103 atoms): 447 to 877 s each on 16 vCPUs (AMD EPYC, Intel Xeon).", "r²SCAN+rVV10 elastic constants in VASP, 6 runs (97 to 103 atoms): 598 to 1,089 s each on 16 vCPUs (AMD EPYC, Intel Xeon).", "HSE06 levels in VASP, 4 runs (100 to 103 atoms): 150 to 173 s each on 16 vCPUs (AMD EPYC, Intel Xeon).", "r²SCAN optical spectrum in VASP, 4 runs (100 to 103 atoms): 359 to 868 s each on 16 vCPUs (Intel Xeon)."]}